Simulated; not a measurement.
{"formula": "CdIn2S4", "space_group": "Fd-3m", "property": "relaxed structure and ground state", "method": {"name": "optB88-vdW", "program": "VASP 6.6.1", "in_general": "The crystal is relaxed with density functional theory in VASP, a plane-wave PAW code, using optB88-vdW, a nonlocal van der Waals functional, with spin. DFT starts from a learned potential's guess (PET-MAD or PET-OMat) where that lies near the starting structure, and from the starting structure too where the guess goes far. A few collinear magnetic orders are tried wherever a moment survives, and the relaxation keeps the starting symmetry unless such an order lowers it. All this is at 0 K, for perfectly ordered crystals, without zero-point energy, spin–orbit coupling or a Hubbard U. VASP gives the energies, forces and stresses, and our own optimiser moves the atoms and the cell, with the stress corrected for the finite cutoff.", "caveats": ["It is calculated as a normal spinel, with all the Cd on the tetrahedral sites. Real samples can be partly inverted."]}, "structure": {"origin_choice": 2, "cell": {"a": 10.99}, "sites": [["Cd", "8a", 0.125, 0.125, 0.125], ["In", "16d", 0.5, 0.5, 0.5], ["S", "32e", 0.2594, 0.2594, 0.2594]], "relaxed_in": "optB88-vdW", "starting_structure": "a measured one from the Crystallography Open Database", "before_relaxation": {"space_group": "Fd-3m", "origin_choice": 2, "cell": {"a": 10.797}, "sites": [["Cd", "8a", 0.125, 0.125, 0.125], ["In", "16d", 0.5, 0.5, 0.5], ["S", "32e", 0.261, 0.261, 0.261]]}}, "values": {"volume_Å3_per_atom": 23.7, "density_g_per_cm3": 4.71, "formation_energy_eV_per_atom": -0.672, "band_gap_eV": 0.96, "least_direct_gap_eV": 1.07, "magnetic_order": "none"}, "measured": ["Measured at an unlisted temperature: a = 10.797 Å (Hahn and Klingler, Zeitschrift für anorganische und allgemeine Chemie, 1950; COD 9012323). The relaxed volume is 5.5% larger. In the measured cell, the relaxed fractional coordinates put every atom within 0.03 Å of its measured place."], "notes_on_the_results": {"notes": ["Relaxed CdIn₂S₄: space group Fd-3m, 14 atoms in the primitive cell, 23.70 Å³ per atom, 4.71 g/cm³", "Neighbours: Cd has 4 S at 2.56 Å [CdS₄ tetrahedron]. In has 6 S at 2.65 Å [InS₆ octahedron, angles 85 to 95°]. S has 1 Cd at 2.56 Å and 3 In at 2.65 Å. The shortest In–In distance is 3.89 Å.", "Formation energy: −0.672 eV per atom, from hcp Cd (space group P6_3/mmc), tetragonal In (space group I4/mmm) and orthorhombic S₈ (space group Fddd).", "Magnetism: no moments survive from a start with parallel spins.", "Band gap (optB88-vdW): 0.96 eV, indirect, from a point near k = (0.57, 0.57, 0) to Γ. The least direct gap is 1.07 eV, at Γ. Here k is in the reciprocal axes of the conventional cell."]}, "run_times": {"this_calculation": ["VASP, optB88-vdW single point, 2 runs (14 atoms): 46 s (16 k-points, spin-polarised, light settings) and 96 s (4×4×4 k-mesh) on 16 vCPUs.", "The learned potential PET-OMat, finite-difference Hessian to precondition DFT's relaxation (14 atoms): 12 s on 4 vCPUs (AMD EPYC).", "VASP, optB88-vdW relaxation (14 atoms, 3×3×3 k-mesh, 3 steps): 2.7 min on 16 vCPUs (Intel Xeon).", "VASP, optB88-vdW single point with band energies (14 atoms, 4×4×4 k-mesh, bands at 42 k-points): 2.7 min on 16 vCPUs (Intel Xeon).", "Together these used 2.1 vCPU-hours."]}}